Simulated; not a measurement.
{"formula": "Cr3P2", "space_group": "Pnma", "property": "altermagnetism and spin splitting", "method": {"name": "r²SCAN", "program": "dft", "known_error": "Its classing of a given order agreed with a second analysis for all 137 antiferromagnets in our tests, so it is as sure as the calculated order and structure."}, "notes": ["The remaining notes are on the crystal's structure and ground state.", "r²SCAN puts the magnetic metals Cr, Fe and Co too low in energy beside many of their compounds, so one that has been made can seem unstable, most of all where that element is among its competing phases.", "r²SCAN can give a metal moments that are too large, or that the real one lacks, and can choose the wrong order.", "r²SCAN's large moments on Cr made several metals' volumes over 5% too large in our tests."], "structure": {"cell": {"a": 9.107, "b": 3.341, "c": 9.076}, "sites": [["Cr", "4c", 0.0462, 0.25, 0.1337], ["Cr", "4c", 0.2231, 0.25, 0.7819], ["Cr", "4c", 0.3661, 0.25, 0.0605], ["P", "4c", 0.3159, 0.25, 0.4917], ["P", "4c", 0.4787, 0.25, 0.8239]], "relaxed_in": "r²SCAN", "starting_structure": "a calculated one from the Alexandria database"}, "values": {"is_altermagnet": false, "largest_spin_moment_within_a_sphere_μB": 2.91, "best_other_order_less_best_altermagnet_meV_per_magnetic_atom": -83}, "ground_state": {"method": "r²SCAN", "program": "dft", "energy_above_hull_meV_per_atom": 23, "magnetic_order": "antiferromagnetic"}, "notes_on_the_results": {"notes": ["In the calculated order, spins are opposed in all of the Cr2–Cr3 pairs at 2.74 Å and in none at 2.84 Å. An element's sites are numbered as they come in the structure. The real crystal's pattern can be another.", "It isn't an altermagnet, since an inversion takes one spin's atoms to the other's, which makes the two spins' bands the same at every k-point. Of the orders that were searched, the best altermagnet lies 83 meV per Cr higher. That compares the best order of each sort on the structure and k-points of the search's rougher runs, and so leaves out what each gains by relaxing."]}}